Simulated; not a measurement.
{"formula": "Hf3Pd4Bi4", "space_group": "I-42m", "property": "elastic stiffness", "method": {"name": "r²SCAN, from the stresses under strains of about 1% with the atoms relaxed, at 0 K", "program": "dft", "known_error": "In our tests of r²SCAN on semiconductors and insulators without moments, the bulk modulus was typically 6% from the measured one (167 crystals), and the shear modulus 4%, mostly too high (57). The strained cells have tetrahedra with Blöchl's correction."}, "notes": ["The constants are the independent ones, in Voigt's notation, with x along a and y in the plane of a and b.", "The first three moduli are a polycrystal's, as Hill's means of Reuss's and Voigt's bounds, and they give the sound speeds and the Debye temperature. The hydrostatic bulk modulus is a single crystal's, in the limit of zero pressure. The minimum conductivity is Cahill's estimate of what vibrations alone would carry in the same solid fully disordered, at high temperature, and isn't the crystal's.", "An elastically stable crystal can still have unstable vibrations.", "The values leave out spin–orbit coupling.", "The remaining notes are on the crystal's structure and ground state.", "Without spin–orbit coupling, the gap in r²SCAN of a compound of Pb, Bi or Po can be far wider than the real one, as it is in PbTe and Bi₂Te₃."], "structure": {"cell": {"a": 6.47, "c": 12.633}, "sites": [["Hf", "2a", 0, 0, 0], ["Hf", "4d", 0, 0.5, 0.25], ["Pd", "8i", 0.2327, 0.2327, 0.1304], ["Bi", "4c", 0, 0.5, 0], ["Bi", "4e", 0, 0, 0.2689]], "relaxed_in": "r²SCAN", "starting_structure": "a calculated one from the Open Quantum Materials Database"}, "values": {"bulk_modulus_GPa": 103, "shear_modulus_GPa": 38.6, "young_modulus_GPa": 103, "poisson_ratio": 0.33, "elastically_stable": true, "elastic_constants_GPa": {"C11": 143, "C12": 83.9, "C13": 82.3, "C33": 143, "C44": 43.2, "C66": 50.6}, "density_g_per_cm3": 11.3, "hydrostatic_bulk_modulus_GPa": 103, "bulk_modulus_bounds_GPa": [103, 103], "shear_modulus_bounds_GPa": [37.7, 39.4], "universal_anisotropy_index": 0.23, "bulk_over_shear_modulus": 2.67, "young_moduli_along_x_y_z_GPa": [81.6, 81.6, 83.3], "linear_compressibilities_along_x_y_z_per_TPa": [3.21, 3.21, 3.29], "longitudinal_sound_speed_km_per_s": 3.7, "transverse_sound_speed_km_per_s": 1.85, "mean_sound_speed_km_per_s": 2.07, "debye_temperature_K": 214, "minimum_lattice_thermal_conductivity_W_per_m_K": 0.49}, "ground_state": {"method": "r²SCAN", "program": "dft", "energy_above_hull_meV_per_atom": 0, "magnetic_order": "none"}, "run_times": {"this_property": ["r²SCAN relaxation in a fixed cell for the elastic constants, 4 runs (11 atoms, 11×11×11 k-mesh): from 56 s (4 steps) to 1.7 min (5 steps) on 16 vCPUs (AMD EPYC), summing to 5.2 min."]}}